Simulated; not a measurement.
{"formula": "Bi12GeO20", "space_group": "I23", "property": "relaxed structure and ground state", "method": {"name": "rVV10", "program": "VASP 6.6.1", "in_general": "The crystal is relaxed with density functional theory in VASP, a plane-wave PAW code, using rVV10, a nonlocal van der Waals functional, with spin. DFT starts from a learned potential's guess (PET-MAD or PET-OMat) where that lies near the starting structure, and from the starting structure too where the guess goes far. A few collinear magnetic orders are tried wherever a moment survives, and the relaxation keeps the starting symmetry unless such an order lowers it. All this is at 0 K, for perfectly ordered crystals, without zero-point energy, spin–orbit coupling or a Hubbard U. VASP gives the energies, forces and stresses, and our own optimiser moves the atoms and the cell, with the stress corrected for the finite cutoff.", "caveats": ["Spin–orbit coupling, which is left out, may narrow this gap. In our tests on 266 insulators with bismuth, pooled over methods from PBE and r²SCAN to hybrids and G₀W₀, it took 0.45 eV off the gap in the median, and up to 1.7."]}, "structure": {"cell": {"a": 10.294}, "sites": [["Bi", "24f", 0.0141, 0.1762, 0.6812], ["Ge", "2a", 0, 0, 0], ["O", "8c", 0.1014, 0.1014, 0.1014], ["O", "8c", 0.3055, 0.3055, 0.3055], ["O", "24f", 0.0125, 0.3675, 0.2457]], "relaxed_in": "rVV10", "starting_structure": "a measured one from the Crystallography Open Database", "before_relaxation": {"space_group": "I23", "cell": {"a": 10.145}, "sites": [["Bi", "24f", 0.0157, 0.1759, 0.6816], ["Ge", "2a", 0, 0, 0], ["O", "8c", 0.0977, 0.0977, 0.0977], ["O", "8c", 0.3019, 0.3019, 0.3019], ["O", "24f", 0.0145, 0.3655, 0.2477]]}}, "values": {"volume_Å3_per_atom": 16.53, "density_g_per_cm3": 8.83, "formation_energy_eV_per_atom": -1.419, "band_gap_eV": 2.24, "least_direct_gap_eV": 2.58, "magnetic_order": "none"}, "measured": ["Measured at an unlisted temperature: a = 10.145 Å (Abrahams et al., Journal of Chemical Physics 47, 4034, 1967; COD 1534137). The relaxed volume is 4.5% larger. In the measured cell, the relaxed fractional coordinates put every atom within 0.07 Å of its measured place. One Ge atom's 4 nearest O in the measured crystal lie at a mean of 1.72 Å, and in the relaxed one the same atoms lie at a mean of 1.81 Å. Either the calculation or the measurement may be at fault, since published coordinates are often much less sure than the cell."], "notes_on_the_results": {"notes": ["Relaxed Bi₁₂GeO₂₀: space group I23, 33 atoms in the primitive cell, 16.53 Å³ per atom, 8.83 g/cm³", "Neighbours: Bi has 5 O (3 at 2.13 to 2.27 and 2 at 2.63 to 2.65 Å) [2 more O at 3.12 to 3.20 Å]. Ge has 4 O at 1.81 Å [GeO₄ tetrahedron]. O1 has 1 Ge at 1.81 Å and 3 Bi at 2.65 Å. O2 has 3 Bi at 2.26 Å. O3 has 3 Bi (1 at 2.13, 1 at 2.27 and 1 at 2.63 Å, the nearest two 118° apart). The shortest Bi–Bi distance is 3.64 Å and Bi–Ge 3.75 Å.", "Formation energy: −1.419 eV per atom, from rhombohedral Bi (space group R-3m), Ge (space group Fd-3m) and O₂ molecules.", "Magnetism: no moments survive from a start with parallel spins.", "Band gap (rVV10): 2.24 eV, indirect, from Γ to H. The least direct gap is 2.58 eV, at a point near k = (0.6, 0, 0). Spin–orbit coupling, which is left out, may narrow this gap. In our tests on 266 insulators with bismuth, pooled over methods from PBE and r²SCAN to hybrids and G₀W₀, it took 0.45 eV off the gap in the median, and up to 1.7. Here k is in the reciprocal axes of the conventional cell."]}, "run_times": {"this_calculation": ["VASP, rVV10 single point (33 atoms, 2×2×2 k-mesh, spin-polarised, light settings): 2.0 min on 32 vCPUs (Intel Xeon).", "The learned potential PET-OMat, finite-difference Hessian to precondition DFT's relaxation, 2 runs (33 atoms): 10 to 11 s each on 4 vCPUs (AMD EPYC).", "VASP, rVV10 relaxation, 2 runs (33 atoms): 7.9 min (2×2×2 k-mesh, 4 steps) and 12 min (32 k-points, 3 steps) on 32 vCPUs (Intel Xeon).", "VASP, rVV10 single point with band energies (33 atoms, 3×3×3 k-mesh, bands at 49 k-points): 11 min on 32 vCPUs (AMD EPYC).", "Together these used 18 vCPU-hours."]}}